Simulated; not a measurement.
{"molecule": "Hf(OH)", "what": "The cross section and rate for the ionisation of hydroxohafnium by electrons, with its polarisability, in the gas", "formula": "HHfO", "ligands": {"OH": "hydroxo"}, "about": "Each species is calculated as one molecule in vacuum, in its lowest form found. Molecules are chosen to fill series, and some have never been made.", "series": ["The ions of M(OH), in the gas", "The ions of HfX, in the gas", "The ions of HfCpₙ(OH), in the gas", "The ions of HfFₙ(OH), in the gas", "The ions of HfClₙ(OH), in the gas", "The ions of Hf(NMe2)ₙ(OH), in the gas", "The ions of Hf(OH)ₙ, in the gas"], "method": {"structure": "The lowest form found of the neutral, a doublet, from starts that the learned potential OrbMol-v2 proposed. It was relaxed in ωB97X-D3(BJ), in PySCF.", "cross_section": "The binary-encounter-Bethe (BEB) model of Kim and Rudd (Phys. Rev. A 50, 3954), a formula with no fitted constant, on the binding and kinetic energies of Hartree–Fock orbitals from PySCF 2.15.1. Those are in def2-TZVP. The level with the largest share (87%) of the orbital that ωB97X-D3(BJ)'s ion lacks is moved to ωB97M-V's vertical ionisation energy, as is any that lies above that, and the others keep Hartree–Fock's energies, which are often too deep. The rates depend strongly on those levels, so they're rougher than the peak. It's the total over all the ions that a collision gives, but leaves out excitation followed by autoionisation. Orbitals of like energies are listed together. Atoms beyond Ne have that basis uncontracted, and SBKJC core potentials, after Huo and Kim (Chem. Phys. Lett. 319, 576). Ionisation from those cores is left out.", "on_G₀W₀'s_levels": "The same sum, on ωB97X-D3(BJ)'s orbitals in that basis, with their binding energies from PySCF's G₀W₀ (density-fitted, by analytic continuation), and with no level moved. Each estimates a band of the photoelectron spectrum, without spin–orbit coupling, though beyond about 20 eV a real band often breaks up into satellites. Levels that DFT puts deeper than 40 eV only keep DFT's energies, and are marked so. A level's make-up is Löwdin's, in the free atoms' orbitals. Each spin has levels of its own, which only roughly stand for the ion's multiplets.", "dipole_and_polarisability": "ωB97M-V without its VV10 term, in PySCF, with all electrons in x2c-TZVPPall and diffuse functions. The polarisability is the electronic part alone, from the dipole in small static fields."}, "checks_against_measurements": ["On 1 measured peak cross section of a transition metal's compound, BEB on Hartree–Fock's levels is off by 0.30 Å² (2.0%), but that is too few to judge. BEB on G₀W₀'s levels is off by 9.7%.", "The rates, and the cross sections away from the peak, aren't checked.", "On 23 measured first photoelectron bands of transition metals' compounds (mostly closed shells), G₀W₀ is off by a mean of 0.25 eV (2.6%) and at most 0.7 eV, which passes the limit of 5% that was set beforehand. Their deeper levels aren't checked.", "On 16 measured polarisabilities (of hydrides, halides, three metallocenes and OsO4), ωB97M-V is off by a mean of 0.31 Å³ (3.6%), which passes the limit of 6% that was set beforehand, as do its trends. It had no case like this one, so this counts as unchecked."], "doubts": ["Some of these results are doubtful; see the notes after them."], "vertical_ionisation_energy_eV": {"ωB97M-V": 6.54, "PBE0-D3(BJ)": 6.55, "r²SCAN-D4": 6.48, "B2GP-PLYP-D3(BJ)": 6.54, "CCSD(T)": 6.6}, "Hartree–Fock_orbitals_[binding_eV,kinetic_eV,electrons]": [[6.1, 9.2, 1, "moved to the ionisation energy"], [7.1, 14.0, 1], [7.7, 34.4, 1, "moved to the ionisation energy"], [14.0, 56.1, 4], [18.8, 55.5, 2], [35.1, 74.5, 2], [43.4, 44.2, 2], [45.3, 43.3, 4], [81.3, 33.1, 2], [559.2, 794.4, 2]], "BEB_cross_section_Å²": {"8 eV": 0.994, "10 eV": 2.42, "12 eV": 3.54, "15 eV": 4.79, "20 eV": 6.33, "30 eV": 7.83, "50 eV": 8.41, "70 eV": 8.23, "100 eV": 7.61, "200 eV": 5.77, "500 eV": 3.32, "1000 eV": 2.0}, "its_peak": {"eV": 52, "Å²": 8.41}, "BEB_rate_coefficient_for_Maxwellian_electrons_m³_per_s": {"kT = 2 eV": {"value": 2.4e-15, "with_the_methods'_highest_and_lowest_ionisation_energies": [2.4e-15, 2.5e-15]}, "kT = 3 eV": {"value": 9.8e-15, "with_the_methods'_highest_and_lowest_ionisation_energies": [9.5e-15, 1e-14]}, "kT = 5 eV": {"value": 3.4e-14, "with_the_methods'_highest_and_lowest_ionisation_energies": [3.3e-14, 3.4e-14]}, "kT = 10 eV": {"value": 1e-13, "with_the_methods'_highest_and_lowest_ionisation_energies": [1e-13, 1e-13]}}, "on_G₀W₀'s_levels": {"G₀W₀_levels_[binding_eV,kinetic_eV,electrons,make-up]": [[6.2, 33.6, 1, "96% Hf 5d"], [6.6, 11.5, 1, "88% Hf 6s"], [7.2, 13.2, 1, "86% Hf 6s"], [12.5, 56.9, 4, "90% O 2p"], [17.4, 57.0, 2, "70% O 2p"], [30.4, 75.5, 2, "72% O 2s"], [40.2, 43.9, 2, "100% Hf 5p", "DFT's"], [41.2, 43.4, 4, "98% Hf 5p", "DFT's"], [73.2, 33.6, 2, "99% Hf 5s", "DFT's"], [523.0, 793.8, 2, "100% O 1s", "DFT's"]], "BEB_cross_section_Å²": {"8 eV": 1.01, "10 eV": 2.42, "12 eV": 3.52, "15 eV": 4.96, "20 eV": 6.63, "30 eV": 8.25, "50 eV": 8.98, "70 eV": 8.82, "100 eV": 8.18, "200 eV": 6.21, "500 eV": 3.58, "1000 eV": 2.16}, "its_peak": {"eV": 53, "Å²": 8.99}, "BEB_rate_coefficient_for_Maxwellian_electrons_m³_per_s": {"kT = 2 eV": 2.5e-15, "kT = 3 eV": 1e-14, "kT = 5 eV": 3.5e-14, "kT = 10 eV": 1.1e-13}, "agreement": "Its first level, at 6.16 eV, is 5% below ωB97M-V's vertical ionisation energy without its spin–orbit shift. Its peak is 7% above that on Hartree–Fock's levels, and its rate at kT = 3 eV is 2% above theirs."}, "in_ωB97M-V": {"dipole_moment_D": 0.73, "mean_polarisability_Å³": 13.9}, "atoms_in_ωB97X-D3(BJ)_Å": "Hf 0.000 0.000 0.000; O -0.371 1.244 -1.365; H -0.557 1.869 -2.061", "notes_on_the_results": {"doubts": ["In ωB97M-V, Hf(OH)⁺ at the neutral's structure is a mixture of spins (⟨S²⟩ is 0.29, against 0.00 for a pure singlet), and no energy is corrected for that."]}, "run_times": ["ωB97X-D3(BJ) relaxations of a neutral species, with its vibrations, and its single points in four functionals and with spin–orbit coupling, and its ions at that structure, its Hartree–Fock orbitals and its dipole in small fields, in PySCF (3 atoms): 342 s on 4 vCPUs (AMD EPYC).", "ωB97X-D3(BJ) single points of a neutral and its cation, with the neutral's Hartree–Fock orbitals and G0W0 levels, in PySCF (3 atoms): 14 s on 4 vCPUs (AMD EPYC)."]}